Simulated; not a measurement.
{"formula": "K3NaHf2S6", "space_group": "C2/m", "property": "refractive index and optical absorption", "method": {"name": "r²SCAN by independent particles, moved to HSE06's gap, without excitons, local fields, phonons or spin–orbit coupling", "program": "dft", "known_error": "In our tests on 54 crystals with direct gaps over 1.2 eV, it missed the refractive index measured below the gap by 3% on average, while Abbe numbers were about a quarter too high, and absorption near the edge was often only half the measured."}, "notes": ["The onsets share the error of HSE06's gap. In our tests on 150 semiconductors to which it gave 1 to 4 eV, HSE06 missed the measured gap by 0.3 eV on average, and was up to about 1 eV too narrow in ionic ones.", "Coordinates of k are in the reciprocal axes of the conventional cell.", "The remaining notes are on the crystal's structure and ground state.", "The gap in r²SCAN is typically 20 to 30% too narrow, by our tests."], "values": {"refractive_index_at_long_wavelengths": 2.25, "electronic_permittivity": 5.07, "refractive_index_at_589_nm": 2.39, "refractive_index_at_589_nm_by_polarisation": {"perpendicular to the ab plane": 2.29, "along b": 2.43, "along a": 2.44}, "birefringence_at_long_wavelengths": 0.106, "birefringence_at_589_nm": 0.149, "abbe_number": 12, "onset_of_direct_absorption_at_1_per_μm_eV": 3.59, "onset_above_band_gap_eV": 0.38, "onset_of_direct_absorption_at_10_per_μm_eV": 3.66, "direct_absorption_at_589_nm_per_μm": 0, "efficiency_of_an_ideal_solar_cell_0.5_μm_thick_by_direct_absorption_percent": 0.9}, "structure": {"cell": {"a": 6.739, "b": 11.68, "c": 7.591, "beta": 107.24}, "sites": [["K", "2a", 0, 0, 0], ["K", "4g", 0, 0.3443, 0], ["Na", "2d", 0, 0.5, 0.5], ["Hf", "4h", 0, 0.1678, 0.5], ["S", "4i", 0.2006, 0, 0.6936], ["S", "8j", 0.2506, 0.1831, 0.302]], "relaxed_in": "r²SCAN", "starting_structure": "a calculated one from the Open Quantum Materials Database"}, "ground_state": {"method": "r²SCAN", "program": "dft", "energy_above_hull_meV_per_atom": 0, "magnetic_order": "none"}, "notes_on_the_results": {"notes": ["Every transition is moved up by 0.59 eV, which makes the least direct gap 3.39 eV, as in HSE06. The band gap in HSE06 is 3.21 eV, and without phonons nothing is absorbed between the two.", "The transition across r²SCAN's least direct gap, at the zone-boundary point k = (0, 1, 0), is forbidden or nearly so: its Kane energy 2|p|²/m is under 0.01 eV. The first transition at that point whose mean Kane energy is 1 eV or more lies 0.29 eV higher.", "The polarisations' onsets lie close together: their spread, from where one reaches 1 per μm to where all do, is 0.06 eV.", "Up to 10 eV, the mean ε₂, smoothed by 0.1 eV, has peaks of 8.3 at 4.4 eV, 6.4 at 7.0 eV and 5.7 at 9.2 eV.", "Spin–orbit coupling, which is left out, narrows the band gap by 0.06 eV, but hardly changes the least direct one."]}, "run_times": {"this_property": ["HSE06 single point with band energies (12 atoms, 36 k-points, bands at 4 k-points): 14 s on 16 vCPUs (AMD EPYC).", "r²SCAN single point with independent-particle optics (12 atoms, 80 k-points, 125 bands, k·p interpolation between the k-points): 1.7 min on 4 vCPUs (Intel Xeon).", "r²SCAN single point with independent-particle optics (12 atoms, 80 k-points, 1 k-point for the optics, 34 empty bands): 36 s on 4 vCPUs (Intel Xeon).", "Together these used 13 vCPU-minutes."]}}